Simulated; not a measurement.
{"formula": "CoSe2", "space_group": "Pa-3", "property": "sound speeds, the Debye temperature, and rough estimates of the thermal conductivity", "method": {"name": "Christoffel's equation for sound, starting from the crystal as relaxed in LAK", "program": "VASP 6.6.1", "run_in": "LAK", "by_quantity": ["Debye temperature, longitudinal speed of sound, transverse speed of sound: LAK, from the elastic constants"], "in_general": "The elastic constants, from strained cells in the ground state's own method, give the speeds and the Debye temperature. Cahill's model gives the conductivity of a glass, and Slack's formula a rough one for the crystal, with no scattering calculated and the anharmonicity guessed from Poisson's ratio. In our test on 51 measured crystals, with r²SCAN's elastic constants, Slack's was typically off by a factor of 2.6, either way. The ground state's own program gives the stresses. Our own scripts fit the elastic constants to them, and apply the published formulas."}, "values": {"longitudinal_sound_speed_of_a_polycrystal_in_km/s": 4.41, "shear_sound_speed_of_a_polycrystal_in_km/s": 2.62, "Debye_mean_of_the_sound_speeds_in_km/s": 2.9, "highest_sound_speed_in_any_direction_in_km/s": 4.55, "lowest_sound_speed_in_any_direction_in_km/s": 2.39, "acoustic_impedance_of_a_polycrystal_in_MRayl": 25.9, "Debye_temperature_from_the_elastic_constants_in_K": 315, "least_lattice_thermal_conductivity_at_300_K_by_Cahill's_model_in_W/(m_K)": 0.67, "lattice_thermal_conductivity_at_300_K_by_Slack's_formula_in_W/(m_K)": 6.6}, "structure": {"cell": {"a": 6.263}, "sites": [["Co", "4a", 0, 0, 0], ["Se", "8c", 0.3904, 0.3904, 0.3904]], "relaxed_in": "LAK", "starting_structure": "a measured one from the Crystallography Open Database"}, "notes_on_the_results": {"notes": ["Sound, from the elastic constants by VASP's LAK: in a polycrystal 4.41 km/s lengthwise and 2.62 in shear, from a bulk modulus of 60.2 GPa, a shear modulus of 40.3 GPa and a density of 5.86 g/cm³. Its acoustic impedance is 25.9 MRayl.", "The three waves' speeds in km/s are 4.23, 2.79 and 2.79 along a. Over all directions they range from 2.39 to 4.55.", "Debye temperature: 315 K, from a mean speed of 2.90 km/s, which is over the single crystal's directions and weights the slowest waves most.", "Cahill's model gives 0.67 W/(m K) at 300 K for the conductivity that its lattice would have as a glass, which is roughly the least that it could have.", "Slack's formula gives 6.6 W/(m K) at 300 K, for 12 atoms in the primitive cell and a Grüneisen parameter of 1.39, which is only guessed from Poisson's ratio, 0.23. No scattering of phonons was calculated."]}, "run_times": {"this_calculation": ["The learned potential PET-OMat, finite-difference Hessian to precondition DFT's relaxation, 7 runs (12 atoms): 20 to 22 s each on 4 vCPUs (AMD EPYC), summing to 2.5 min.", "VASP, LAK relaxation in a fixed cell for the elastic constants, 7 runs (12 atoms, 810 k-points, spin-polarised): from 41 min (3 steps) to 4.7 h (8 steps) on 32 vCPUs, summing to 15 h.", "Together these used 492 vCPU-hours."]}}